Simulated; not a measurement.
{"formula": "In(NO3)3", "space_group": "Cc", "property": "point defect", "of": {"defect": "Zr on In's site"}, "method": {"name": "r²SCAN supercell at one k-point, searched from several starting structures in PBEsol, corrected for its size, and set against HSE06's band edges", "program": "VASP 6.6.1, with our DFT code for the band edges and the permittivity, and pydefect 0.10.1 for the correction"}, "notes": ["Charges from +1 to −1 were calculated, in a supercell of 104 atoms whose images lie 11.7 Å apart. There, at one mean-value k-point, away from Γ, VASP relaxed eleven defect structures with PBEsol, and then, with r²SCAN, the best at each charge that the defect held. A relaxation stops, often at its first step in the second functional, once it is predicted to gain under 4 meV more in the first or 8 meV in the second, and that gain is counted. One that runs out of steps may have up to 50 meV left. The size correction (after Kumagai and Oba) uses a static permittivity of 4.3 to 5.6 by axis.", "Only the nearest neighbours are listed, so longer bonds may be left out.", "The remaining notes are on the crystal's structure and ground state.", "The gap in r²SCAN is typically 20 to 30% too narrow, by our tests."], "caution": "Some of these results are doubtful; see the notes after them.", "values": {"stable_charges": null, "transition_levels": null, "formation_energy_with_fermi_level_at_valence_band_top_eV": null, "formation_energy_with_fermi_level_in_mid_gap_eV": null}, "structure": {"cell": {"a": 13.713, "b": 7.641, "c": 8.842, "beta": 122.23}, "sites": [["In", "4a", 0, 0.2292, 0], ["N", "4a", 0.0294, 0.4918, 0.7616], ["N", "4a", 0.2309, 0.162, 0.1845], ["N", "4a", 0.4321, 0.4388, 0.6996], ["O", "4a", 0.0424, 0.3321, 0.8116], ["O", "4a", 0.0559, 0.3864, 0.3635], ["O", "4a", 0.1615, 0.0593, 0.0649], ["O", "4a", 0.1908, 0.2958, 0.2156], ["O", "4a", 0.3361, 0.1312, 0.2678], ["O", "4a", 0.3648, 0.3312, 0.5858], ["O", "4a", 0.4074, 0.5103, 0.8023], ["O", "4a", 0.4879, 0.0118, 0.5952], ["O", "4a", 0.5246, 0.4723, 0.7075]], "relaxed_in": "r²SCAN", "starting_structure": "a calculated one from the Alexandria database"}, "ground_state": {"method": "r²SCAN", "program": "our DFT code", "energy_above_hull_meV_per_atom": 0, "magnetic_order": "none"}, "notes_on_the_results": {"notes": ["The band edges are HSE06's, by our DFT code, 5.3 eV apart. Aligned by the mean electrostatic potential, HSE06's valence-band top lies 0.97 eV below r²SCAN's, and its conduction-band bottom 0.54 eV above r²SCAN's, whose gap is 3.79 eV with the supercell's settings. Unless it is said below, a deep level stays put while those edges move, so its depth changes by that edge's shift.", "The defect's levels aren't settled, since at a charge of −1 a run didn't finish or didn't settle.", "The study goes on without counting those runs of the defect, so none of the numbers below is settled. That leaves no calculated state at a charge of −1, though one there may be stable. It may lie far lower, so any formation energy below may be far too high, and any charge beyond those that were calculated is a guess. As the Fermi level rises through the gap, the defect's charge goes from +1 to 0. (+1/0) lies 3.58 eV above the valence-band top and 1.72 eV below the conduction-band bottom. A missing state could only deepen the donor level.", "At a charge of +1, it has 9 O at 2.13 to 2.38 Å, where In had 8 O at 2.18 to 2.39 Å, and lies 0.3 Å off the site. At a charge of 0, with one unpaired electron and 64% of the atoms' spin on one N and one Zr, it has 8 O at 2.16 to 2.30 Å and 1 N at 2.61 Å, where In had 8 O at 2.18 to 2.39 Å and 1 N at 2.72 Å.", "Formation energy, not settled: 1.43 eV with the Fermi level in mid-gap (−1.22 eV at the valence-band top and 2.35 eV at the conduction-band bottom), with chemical potentials, counted from the elements at 0 K, of −11.23 eV for Zr and −4.63 eV for In, in equilibrium with solid In₂O₃ from the Materials Project and solid ZrO₂ from the Materials Project. By these energies the crystal can't form from N₂ and O₂ at 1000 K and 1 bar (−1.03 eV for N and −1.10 eV for O), so the growth that needs the least of those gases is taken, whether or not it is the best. Where the energy is below zero, the defect would form until it had moved the Fermi level.", "At a charge of 0 the defect can capture a hole from the valence-band top, which frees 3.58 eV. Its luminescence isn't settled, since its levels aren't, so these numbers are only for information. The atoms then move, by 6.3 amu^½ Å in mass-weighted distance, and give 0.95 eV to phonons, so the emission peaks at 2.62 eV. Of that relaxation, 0.37 eV is the correction for the cell's size, mostly for the ions' polarisation beyond it. The motion and its forces are only those within the cell. By the forces that set off that motion, the phonons' mean energy is 92 meV, and so the Huang–Rhys factor is 10. That makes the band 0.70 eV wide at half its height in the cold, and 0.72 eV at 300 K. The two states' parabolas cross 1.8 eV up, which is the classical barrier to capture without light. Any error in HSE06's gap passes into these energies.", "At a charge of −1 at least one starting structure didn't settle, or rearranged the whole cell, and is left out. Where Zr has a partly filled d or f shell, its levels are less sure, since r²SCAN misplaces such a shell.", "The remaining notes are on the crystal's structure and ground state.", "The crystal's relaxation moved far from the starting structure."], "on_the_method": {"known_error": "Twenty donors' levels were 0.15 eV from measured ones on average, but the seven deeper than 0.1 eV were 0.4 off and the worst 1.4; formation energies were 0.5 eV off for Schottky and Frenkel pairs, nearly all in halides, and a like calculation of neutral oxygen vacancies was 0.8 eV off."}}, "run_times": {"this_property": ["Our DFT code, r²SCAN single point (26 atoms, 3×3×3 k-mesh): 17 s on 4 vCPUs (AMD EPYC).", "Our DFT code, HSE06 single point with band energies (26 atoms, 16 k-points, bands at 1 k-point): 93 s on 16 vCPUs (AMD EPYC).", "Our DFT code, r²SCAN single point with band energies (26 atoms, 60 k-points, bands at 4 k-points): 12 s on 16 vCPUs (AMD EPYC).", "Our DFT code, r²SCAN DFPT Γ-point phonons, permittivity and Born charges with their ground state (26 atoms, 3×3×3 k-mesh, further k-points of its own for the field's response): 82 s on 16 vCPUs (AMD EPYC).", "pydefect, finite-size charge corrections, 7 runs: 2 to 3 s each on 4 vCPUs, summing to 18 s.", "Its runs, timed or not, include those on the perfect crystal, and any on an element, but not those behind its hull of competing phases."]}}